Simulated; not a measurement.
{"formula": "La8Co3Zn2", "space_group": "P2/m", "property": "plasma frequency and Fermi velocity", "method": {"name": "r²SCAN", "program": "The DFT code and BoltzTraP2 26.3.1", "known_error": "In our tests on 28 metals, its plasma frequencies missed the measured ones by 13% in the median and were mostly too high, most of all in the magnets Fe and FeSn, at 1.7 and 2.6 times the measured."}, "notes": ["BoltzTraP2 interpolated the bands from 3146 irreducible k-points. The sums over the Fermi surface are at 300 K, without spin–orbit coupling. The plasma frequency is Drude's, unscreened. All electrons are taken to have one mean free path λ, which isn't calculated. Correlations that make electrons heavier are left out.", "The remaining notes are on the crystal's structure and ground state.", "r²SCAN puts the magnetic metals Cr, Fe and Co too low in energy beside many of their compounds, so one that has been made can seem unstable, most of all where that element is among its competing phases."], "values": {"plasma_frequency_eV": 1.8, "rms_fermi_velocity_1e5_m_per_s": 2.39, "resistivity_times_mean_free_path_1e-16_ohm_m2": 38.7, "lowest_plasma_frequency_eV": 1.66, "highest_plasma_frequency_eV": 1.92, "resistivity_times_mean_free_path_along_best_axis_1e-16_ohm_m2": 34.4, "resistivity_times_mean_free_path_along_worst_axis_1e-16_ohm_m2": 44.5}, "structure": {"cell": {"a": 8.154, "b": 4.966, "c": 9.6, "beta": 101.36}, "sites": [["La", "2m", 0.1721, 0, 0.4188], ["La", "2m", 0.3096, 0, 0.0975], ["La", "2n", 0.0142, 0.5, 0.8226], ["La", "2n", 0.417, 0.5, 0.6574], ["Co", "1a", 0, 0, 0], ["Co", "2n", 0.2973, 0.5, 0.3115], ["Zn", "2m", 0.2135, 0, 0.7654]], "relaxed_in": "r²SCAN", "starting_structure": "a calculated one from the Alexandria database"}, "ground_state": {"method": "r²SCAN", "program": "dft", "energy_above_hull_meV_per_atom": 117, "magnetic_order": "none"}, "notes_on_the_results": {"notes": ["The plasma frequency is 1.92 eV along b, 1.80 at 4° from [101] and 1.66 at 6° from [10−1], with a root mean square of 1.80. On their own k-mesh, these sums have 0.64 states per eV and atom at the Fermi level.", "The resistivity times λ is 34.4 × 10⁻¹⁶ Ω m² along b, 38.6 at 19° from [101] and 44.5 at 10° from [10−1], with a harmonic mean of 38.7."]}, "run_times": {"this_property": ["r²SCAN single point with band energies, 11 runs (13 atoms, 120 k-points): from 24 s (bands at 155 k-points) to 77 s (bands at 1,048 k-points) on 16 vCPUs, summing to 8.0 min.", "BoltzTraP2, band interpolation and Boltzmann transport, 5 runs (13 atoms, 9 bands): from 2 s (56 irreducible k-points) to 47 s (3,146 irreducible k-points) on 4 vCPUs (Intel Xeon), summing to 60 s.", "Together these used 2.2 vCPU-hours."]}}